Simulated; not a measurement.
{"formula": "Ca5Ni9P7", "space_group": "P-6", "property": "Bader charges", "method": {"name": "r²SCAN, with Bader's analysis of the density", "program": "our DFT code", "known_error": "In our tests on over 100 crystals, our DFT code's and VASP's mean charges of an element differed by 0.01 e in the median, and by about 0.3 e at most, in perchlorates, where our DFT code's match a calculation with all the electrons."}, "notes": ["Sites are numbered by element in the order of the structure's list, and are given only where an element's atoms differ by 0.05 e or more.", "A Bader charge is not an oxidation state: in a salt it's usually smaller, and in an alloy it also counts how the atoms share the space.", "Our own script averages the atoms' charges, and gives any maximum of the density on a bond between two like atoms of a non-metal or metalloid to those atoms.", "Electrons between the atoms, as in an electride, count as an atom's unless the density has a maximum there."], "caution": "The crystal's structure or ground state is in some doubt; see the notes after the results.", "values": {"mean_charges_e": {"Ca": 1.38, "Ni": -0.01, "P": -0.97}, "charges_of_unlike_sites_e": {"Ca1": 1.45, "Ca2": 1.35, "Ca3": 1.36, "Ni1": 0.07, "Ni2": -0.09, "Ni3": -0.01, "P1": -1.47, "P2": -0.75, "P3": -1.03}, "mean_basin_volumes_Å3": {"Ca": 12.7, "Ni": 13.0, "P": 20.4}}, "structure": {"cell": {"a": 9.968, "c": 3.763}, "sites": [["Ca", "1a", 0, 0, 0], ["Ca", "1d", "1/3", "2/3", 0.5], ["Ca", "3j", 0.426, 0.2036, 0], ["Ni", "3j", 0.1281, 0.7277, 0], ["Ni", "3k", 0.0852, 0.3543, 0.5], ["Ni", "3k", 0.4811, 0.4509, 0.5], ["P", "1f", "2/3", "1/3", 0.5], ["P", "3j", 0.0901, 0.4827, 0], ["P", "3k", 0.2349, 0.2554, 0.5]], "relaxed_in": "r²SCAN", "starting_structure": "a calculated one from the Materials Project"}, "ground_state": {"method": "r²SCAN", "program": "our DFT code", "energy_above_hull_meV_per_atom": 75, "magnetic_order": "none"}, "notes_on_the_results": {"notes": ["The remaining notes are on the crystal's structure and ground state.", "The crystal's relaxation moved far from the starting structure."]}, "run_times": {"this_property": ["Our DFT code, r²SCAN single point with Bader charges (21 atoms, 325 k-points): 20 s on 16 vCPUs (AMD EPYC)."]}}